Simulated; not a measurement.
{"formula": "Ca5Rh2", "space_group": "C2/c", "property": "plasma frequency and Fermi velocity", "method": {"name": "r²SCAN", "program": "The DFT code and BoltzTraP2 26.3.1", "known_error": "In our tests on 28 metals, its plasma frequencies missed the measured ones by 13% in the median and were mostly too high, most of all in the magnets Fe and FeSn, at 1.7 and 2.6 times the measured."}, "notes": ["BoltzTraP2 interpolated the bands from 418 irreducible k-points. The sums over the Fermi surface are at 300 K, without spin–orbit coupling. The plasma frequency is Drude's, unscreened. All electrons are taken to have one mean free path λ, which isn't calculated. Correlations that make electrons heavier are left out."], "structure": {"cell": {"a": 16.099, "b": 6.487, "c": 7.585, "beta": 97.4}, "sites": [["Ca", "4e", 0, 0.0732, 0.25], ["Ca", "8f", 0.0892, 0.3898, 0.9163], ["Ca", "8f", 0.216, 0.082, 0.3238], ["Rh", "8f", 0.1112, 0.2127, 0.5835]], "relaxed_in": "r²SCAN", "starting_structure": "a calculated one from the Alexandria database"}, "values": {"plasma_frequency_eV": 2.49, "rms_fermi_velocity_1e5_m_per_s": 3.66, "resistivity_times_mean_free_path_1e-16_ohm_m2": 30.7, "lowest_plasma_frequency_eV": 2.14, "highest_plasma_frequency_eV": 2.91, "resistivity_times_mean_free_path_along_best_axis_1e-16_ohm_m2": 23.3, "resistivity_times_mean_free_path_along_worst_axis_1e-16_ohm_m2": 39.6}, "ground_state": {"method": "r²SCAN", "program": "dft", "energy_above_hull_meV_per_atom": 0, "magnetic_order": "none"}, "notes_on_the_results": {"notes": ["The plasma frequency is 2.91 eV along b, 2.35 along [10−1] and 2.14 at 24° from the normal to the ab plane, with a root mean square of 2.49. On their own k-mesh, these sums have 0.50 states per eV and atom at the Fermi level.", "The resistivity times λ is 23.3 × 10⁻¹⁶ Ω m² along b, 34.0 at 2° from [10−1] and 39.6 at 26° from the normal to the ab plane, with a harmonic mean of 30.7."]}, "run_times": {"this_property": ["r²SCAN single point with band energies, 5 runs (14 atoms, 120 k-points): from 14 s (bands at 57 k-points) to 37 s (bands at 320 k-points) on 16 vCPUs (AMD EPYC), summing to 2.3 min.", "BoltzTraP2, band interpolation and Boltzmann transport, 3 runs (14 atoms, 7 bands): from 2 s (57 irreducible k-points) to 2 s (418 irreducible k-points) on 4 vCPUs (AMD EPYC), summing to 6 s.", "Together these used 37 vCPU-minutes."]}}